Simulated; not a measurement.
{"formula": "Na2Mn2USe6", "space_group": "C2/m", "property": "orbital make-up of the electronic states", "method": {"name": "r²SCAN+rVV10, with Löwdin's projections of the states", "program": "our DFT code", "known_error": "In our tests on 61 crystals, our DFT code and VASP agreed within 0.05 eV on a centre and 1 point on a share nine times in ten, but another choice of orbitals often changes a share by 10 to 60% of itself, and typically moves a centre by 0.1 eV, or by 0.3 for an early metal's d and 0.7 for a metal's p."}, "notes": ["Our DFT code projects the states on free atoms' orbitals, made orthogonal by Löwdin's method, and our own script averages over energy, so counts and shares are approximate.", "A shell's centre is the mean energy of the middle 80% of its filled states, over all its element's atoms, and its marks are the means around their 10% and 90% points. Its count includes its share of the bonds, so a formally empty shell has one too.", "Energies are from the Fermi level, and states are counted down to −12 eV, or −17 for U 6d and Se 4p. A shell may have gaps between its marks, so its centre is a mean and needn't be a level. Weight in a distant band can pull a mark far out, and the centre too.", "In reality the 5f states of U are much changed by spin–orbit coupling and by correlation, which are left out, so their figures are only a rough guide.", "Densities of states are of both spins, and are converged to about 5%, except beside narrow peaks and in dips. Those at the Fermi level are averaged over about 0.1 eV, so beside a steep edge they take in its tail.", "The rest of the states lies in shells that aren't named, such as most elements' outer s, or in no orbital, as between the atoms. Most metals' empty p shells aren't projected on, so their neighbours' counts and shares take in part of that weight.", "The d shell of U is wide enough to take in part of the neighbours' states, so its weight in the filled states and at the Fermi level can be too high.", "These states are calculated without spin–orbit coupling, which would split Se 4p.", "The remaining notes are on the crystal's structure and ground state.", "A partly filled 5f shell has several states in r²SCAN, and a calculation can end in one that is up to 0.1 eV per atom above the lowest, with another gap and another ranking of the magnetic orders.", "The ground state's moments on uranium are the spins alone, without the orbital moments that spin–orbit coupling brings. The real moments on uranium, and their order, may be quite different, or they may vanish.", "r²SCAN puts the filled 5f levels of uranium too high and the empty ones too low, which can close a gap, and then makes its magnetic order unreliable.", "r²SCAN+rVV10 can give a metal moments that are too large, or that the real one lacks, and can choose the wrong order."], "caution": "The crystal's structure or ground state is in some doubt; see the notes after the results.", "values": {"filled_shells": {"Mn 3d": {"electrons_per_atom": 5.3, "centre_eV": -3.34, "lower_mark_eV": -4.3, "upper_mark_eV": -1.6}, "U 6d": {"electrons_per_atom": 2.6, "centre_eV": null, "lower_mark_eV": null, "upper_mark_eV": -2.0}, "U 5f": {"electrons_per_atom": 2.9, "centre_eV": -1.19, "lower_mark_eV": -2.5, "upper_mark_eV": -0.6}, "Se 4p": {"electrons_per_atom": 4.7, "centre_eV": -2.69, "lower_mark_eV": -4.4, "upper_mark_eV": -1.2}}, "states_at_the_fermi_level_per_eV_per_atom": 0.18, "mean_states_per_eV_per_atom_in_ranges_from_the_fermi_level": {"−1.5 to 0 eV": 0.45, "−0.3 to 0 eV": 0.31, "0 to 0.3 eV": 0.17, "0 to 1.5 eV": 0.63}, "shares_at_the_fermi_level_percent": {"Se 4p": 64, "Mn 3d": 22, "U 5f": 10, "U 6d": 2, "the rest": 3}, "states_at_the_fermi_level_per_eV_per_atom_of_its_element": {"Mn 3d": 0.22, "U 6d": 0.03, "U 5f": 0.19, "Se 4p": 0.21}}, "structure": {"cell": {"a": 6.748, "b": 11.331, "c": 7.373, "beta": 108.41}, "sites": [["Na", "4g", 0, 0.1616, 0], ["Mn", "4h", 0, 0.3305, 0.5], ["U", "2c", 0, 0, 0.5], ["Se", "4i", 0.2802, 0, 0.2891], ["Se", "8j", 0.2368, 0.1736, 0.7229]], "relaxed_in": "r²SCAN+rVV10", "starting_structure": "a calculated one from the Alexandria database"}, "ground_state": {"method": "r²SCAN+rVV10", "program": "our DFT code", "energy_above_hull_meV_per_atom": 19, "magnetic_order": "ferromagnetic", "kind_of_order_is_decided_in_this_method": false}, "notes_on_the_results": {"notes": ["Part of U 6d lies far down, among the s bands, which pull its lower mark down to −12.9 eV, and can pull its centre too, which comes out at −4.83 eV, so neither is given as a value.", "Within 1.5 eV of the Fermi level the density of states, per eV and atom and averaged over about 0.1 eV, is highest (1.81) at +1.35 eV. Within 1.5 eV of the Fermi level it is lowest (0.029) at +0.60 eV.", "The remaining notes are on the crystal's structure and ground state.", "The magnetic order is undecided, since the lowest states are too close to rank with confidence.", "The ground state's bands, in r²SCAN+rVV10, touch or overlap only slightly, and that functional can close a real gap."]}, "run_times": {"this_property": ["Our DFT code, r²SCAN+rVV10 single point with density of states (11 atoms, 245 k-points, 1,440-point k-mesh for the density of states, spin-polarised): 1.8 min on 16 vCPUs (AMD EPYC)."]}}